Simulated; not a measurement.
{"formula": "Mg7In6", "space_group": "R-3m", "property": "plasma frequency and Fermi velocity", "method": {"name": "r²SCAN", "program": "The DFT code and BoltzTraP2 26.3.1", "known_error": "In our tests on 28 metals, its plasma frequencies missed the measured ones by 13% in the median and were mostly too high, most of all in the magnets Fe and FeSn, at 1.7 and 2.6 times the measured."}, "notes": ["BoltzTraP2 interpolated the bands from 3818 irreducible k-points. The sums over the Fermi surface are at 300 K, without spin–orbit coupling. The plasma frequency is Drude's, unscreened. All electrons are taken to have one mean free path λ, which isn't calculated. Correlations that make electrons heavier are left out."], "values": {"plasma_frequency_eV": 6.62, "rms_fermi_velocity_1e5_m_per_s": 9.71, "resistivity_times_mean_free_path_1e-16_ohm_m2": 11.6, "lowest_plasma_frequency_eV": 6.45, "highest_plasma_frequency_eV": 6.97, "resistivity_times_mean_free_path_along_best_axis_1e-16_ohm_m2": 10.8, "resistivity_times_mean_free_path_along_worst_axis_1e-16_ohm_m2": 12.1}, "structure": {"cell": {"a": 5.955, "c": 30.279}, "sites": [["Mg", "3a", 0, 0, 0], ["Mg", "18h", 0.1661, 0.8339, 0.7474], ["In", "6c", 0, 0, 0.1671], ["In", "6c", 0, 0, 0.3447], ["In", "6c", 0, 0, 0.4501]], "relaxed_in": "r²SCAN", "starting_structure": "a calculated one from the Alexandria database"}, "ground_state": {"method": "r²SCAN", "program": "dft", "energy_above_hull_meV_per_atom": 120, "magnetic_order": "none"}, "notes_on_the_results": {"notes": ["The plasma frequency is 6.45 eV in the ab plane and 6.97 along c, with a root mean square of 6.62. On their own k-mesh, these sums have 0.42 states per eV and atom at the Fermi level.", "The resistivity times λ is 12.1 × 10⁻¹⁶ Ω m² in the ab plane and 10.8 along c, with a harmonic mean of 11.6."]}, "run_times": {"this_property": ["r²SCAN single point with band energies, 12 runs (13 atoms, 196 k-points): from 7 s (bands at 35 k-points) to 66 s (bands at 1,909 k-points) on 16 vCPUs (AMD EPYC), summing to 6.2 min.", "BoltzTraP2, band interpolation and Boltzmann transport, 5 runs (13 atoms, 10 bands): from 9 s (35 irreducible k-points) to 27 s (1,404 irreducible k-points) on 4 vCPUs (AMD EPYC), summing to 94 s.", "BoltzTraP2, band interpolation and Boltzmann transport (13 atoms, 10 bands, 3,818 irreducible k-points): 70 s on 32 vCPUs (Intel Xeon).", "Together these used 2.4 vCPU-hours."]}}